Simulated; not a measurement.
{"formula": "TaP4S5Cl5", "space_group": "P-1", "property": "band gap", "method": {"name": "HSE06, without phonons or spin–orbit coupling, but for the values that name the coupling", "program": "dft", "known_error": ""}, "notes": ["The change that spin–orbit coupling makes to the gap is from HSE06 made self-consistent with it.", "Coordinates of k are in the reciprocal axes of the conventional cell."], "caution": "The crystal's structure or ground state is in some doubt; see the notes after the results.", "values": {"band_gap_eV": 2.88, "gap_type": "direct", "valence_top_at": "zone-boundary point k = (−0.5, 0.5, 0.5)", "conduction_bottom_at": "zone-boundary point k = (−0.5, 0.5, 0.5)", "least_direct_gap_eV": 2.88, "band_gap_with_spin_orbit_eV": 2.83, "least_direct_gap_with_spin_orbit_eV": 2.83}, "structure": {"cell": {"a": 6.439, "b": 10.071, "c": 12.703, "alpha": 97.32, "beta": 103.46, "gamma": 107.7}, "sites": [["Ta", "2i", 0.1161, 0.2389, 0.3505], ["P", "2i", 0.2527, 0.1837, 0.9103], ["P", "2i", 0.3812, 0.6844, -0.0102], ["P", "2i", 0.4257, 0.0806, 0.8088], ["P", "2i", 0.4571, 0.3962, 0.7564], ["S", "2i", 0.1613, 0.3166, 0.8121], ["S", "2i", 0.2936, 0.5294, 0.0864], ["S", "2i", 0.289, 0.8625, 0.054], ["S", "2i", 0.3306, 0.8728, 0.7462], ["S", "2i", 0.4877, 0.1994, 0.6889], ["Cl", "2i", 0.022, 0.2817, 0.5137], ["Cl", "2i", 0.0403, 0.4426, 0.3075], ["Cl", "2i", 0.1124, 0.0133, 0.3717], ["Cl", "2i", 0.1517, 0.1883, 0.1697], ["Cl", "2i", 0.4984, 0.3459, 0.4289]], "relaxed_in": "r²SCAN+rVV10", "starting_structure": "a calculated one from the Materials Project"}, "ground_state": {"method": "r²SCAN+rVV10", "program": "dft", "energy_above_hull_meV_per_atom": 0, "band_gap_eV": 2.19, "band_gap_with_spin_orbit_eV": 2.12, "magnetic_order": "none"}, "notes_on_the_results": {"notes": ["The remaining notes are on the crystal's structure and ground state.", "Learned potentials relaxed some other structures of this formula and put them higher, and DFT didn't calculate them, so one may still be lower."]}, "run_times": {"this_property": ["HSE06 single point with band energies, 2 runs (30 atoms): 24 s (8 k-points, bands at 2 k-points) and 29 s (12 k-points, bands at 5 k-points) on 32 vCPUs (AMD EPYC).", "HSE06+SOC single point with band energies (30 atoms, 8 k-points, bands at 2 k-points): 2.3 min on 32 vCPUs (AMD EPYC).", "Together these used 1.7 vCPU-hours."]}}